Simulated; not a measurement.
{"material": "amorphous Zn₅₈Sn₄₂ oxide", "family": "amorphous oxide semiconductors", "design": {"base": "Sn", "second": "Zn", "second_percent": 58, "third": null, "third_percent": 0, "fourth": null, "fourth_percent": 0}, "nominal_atomic_percent": {"O": 58.68, "Sn": 17.36, "Zn": 23.97}, "method": "One cell of this glass, which learned potentials quenched from the melt and DFT then relaxed. One cell's values scatter about the glass's. Springs kept the hot anions from pairing. So fast a quench leaves more disorder than a real glass has, and the composition may really crystallise or unmix. VASP then calculated the cells in r²SCAN+rVV10 at one k-point, without spin. A cell counts as relaxed if no force is over 0.15 eV/Å. A learned potential proposes how the ions follow a strain or a field, and directions in which it slides are pinned. That can leave one cell's modulus a fifth too high. The moduli are Voigt's averages, an upper bound. Neighbours are counted within 1.32 times the cation's usual distance to its three nearest anions, and their means are over the cations. The mean bond length averages each kind of bond's median. The formation energy is from the elements' crystals and molecules, whose runs had their own cutoff and k-meshes, with no correction. The electrons' responses are plain r²SCAN's. ε∞ is from our DFT code, by perturbation theory on a 3×3×3 mesh, with the cells as VASP had relaxed them. The ions' part of κ is VASP's, with Born charges from a finite field at one k-point. The spectrum is VASP's, of independent electrons on a 3×3×3 mesh, with the empty bands raised by HSE06's shift. Tauc's line is fitted where α is 30,000 to 200,000 per cm, and no gap is given where it ends well below the cells' lowest transitions. The index is at 633 nm, from our DFT code's ε∞, with that spectrum's dispersion.", "check_against_measurements": {"summary": "Against measurements on dense films and bulk glasses of oxides and oxynitrides, this method's mean error, and its root-mean-square error in a change, were: density 1% low and 5% (45 cases); Young's modulus 18% low and 21% (29 cases); index 1% high and 3% (34 cases); dielectric constant κ 3% low and 37% (76 cases); Tauc gap 13% low and 23% (31 cases, and 1 with no value). Over amorphous materials of all sorts, they were 1% high and 2% for 50 bond lengths, and 1% high and 13% for 53 coordination numbers. No formation energy or thermal conductivity was compared. Those cases had ε∞ from VASP's finite field at one k-point, so the index and κ with our DFT code's ε∞ haven't been compared with measurements.", "properties": {"density": {"bar": "met", "least_change_taken_as_resolved": "12%"}, "Young's modulus": {"bar": "missed, with an error in a change of 21% (23% among films), against a bar of 11% and 64% for predicting no change", "least_change_taken_as_resolved": "26%"}, "refractive index": {"bar": "missed, with an error in a change of 4.1% among films, against a bar of 3.5% and 19% for predicting no change", "least_change_taken_as_resolved": "7%"}, "dielectric constant κ": {"bar": "missed, with an error in a change of 37% (45% among films), against a bar of 15% and 90% for predicting no change", "least_change_taken_as_resolved": "57%"}, "mean bond length": {"bar": "missed, with an error in a change of 2.7% among films, against a bar of 2% and 22% for predicting no change", "least_change_taken_as_resolved": "4%"}, "mean coordination number": {"bar": "missed, with an error in a change of 13% (15% among films), against a bar of 10% and 69% for predicting no change", "least_change_taken_as_resolved": "17%"}}}, "atoms_in_the_cell": {"O": 60, "Sn": 18, "Zn": 24}, "density_g_per_cm3": 6.296, "youngs_modulus_gpa": 113.392, "mean_coordination": 5.024, "mean_bond_length_angstrom": 2.032, "formation_energy_ev_per_atom": -1.695, "static_dielectric_constant": 15.9, "refractive_index": 2.149, "bulk_modulus_gpa": 124.163, "shear_modulus_gpa": 42.066, "electronic_dielectric_constant": 4.363, "hse06_gap_between_levels_at_gamma_ev": 2.338, "failures": [], "structure_from_the_learned_potential": {"cubic_cell_side_angstrom": 10.74, "positions_angstrom": {"O": [[9.413, 2.46, 1.575], [9.673, 5.9, 5.181], [5.776, 9.391, 3.604], [6.992, 7.548, 5.581], [5.141, 2.166, 5.755], [8.323, 7.67, 0.204], [1.25, 7.386, 4.016], [2.041, 5.476, 5.88], [1.091, 4.618, 0.117], [10.039, 0.704, 4.212], [6.666, 4.159, 1.593], [5.46, 1.534, 8.63], [1.312, 2.275, 2.061], [5.047, 9.322, 9.368], [8.228, 5.441, 7.598], [9.288, 8.378, 3.365], [10.045, 8.615, 6.221], [4.031, 4.239, 3.692], [2.971, 0.4, 7.298], [0.24, 6.347, 8.019], [3.302, 6.179, 1.99], [9.513, 5.466, 2.136], [4.56, 7.288, 7.118], [3.508, 3.931, 7.87], [4.969, 10.029, 6.155], [10.305, 3.232, 6.236], [5.626, 6.495, 0.858], [4.44, 0.655, 0.841], [10.636, 0.486, 7.393], [2.978, 6.428, 9.479], [8.793, 5.259, 10.264], [2.057, 9.598, 9.714], [5.731, 4.924, 6.407], [8.047, 10.359, 9.376], [3.699, 8.888, 1.796], [4.01, 1.196, 3.379], [1.331, 10.349, 1.792], [7.058, 6.917, 2.83], [7.569, 3.975, 4.277], [9.367, 10.34, 1.244], [3.996, 3.748, 0.327], [6.428, 9.329, 1.152], [8.753, 2.475, 9.351], [6.853, 1.504, 0.75], [1.153, 2.737, 8.302], [1.203, 4.52, 3.299], [6.255, 6.749, 9.192], [2.092, 2.184, 5.264], [0.042, 0.629, 10.123], [10.364, 8.643, 9.196], [2.654, 9.846, 4.739], [7.04, 1.225, 3.518], [2.019, 8.02, 6.847], [0.681, 7.659, 0.948], [2.832, 1.633, 10.008], [5.926, 3.981, 9.334], [4.119, 7.224, 4.265], [8.009, 8.099, 8.151], [8.041, 10.489, 6.133], [7.51, 2.829, 6.852]], "Sn": [[9.347, 6.784, 9.093], [0.322, 9.505, 0.231], [2.633, 5.811, 3.86], [6.495, 6.639, 7.223], [9.207, 9.765, 7.714], [8.663, 4.278, 5.913], [1.582, 0.756, 8.704], [0.114, 3.948, 1.682], [5.194, 2.252, 10.475], [0.466, 6.954, 6.038], [6.825, 8.672, 9.92], [5.178, 7.735, 2.458], [8.735, 1.086, 10.713], [3.666, 8.473, 5.805], [5.65, 0.287, 2.415], [7.675, 5.846, 1.184], [3.622, 0.823, 5.343], [5.42, 3.217, 7.478]], "Zn": [[7.816, 4.081, 9.105], [6.661, 9.403, 5.325], [3.773, 9.547, 0.021], [1.721, 7.832, 8.767], [10.617, 0.896, 2.449], [4.723, 10.613, 8.049], [2.567, 2.865, 3.437], [8.164, 8.918, 1.931], [10.572, 7.067, 2.619], [2.18, 9.094, 3.012], [9.57, 9.724, 4.707], [2.063, 6.288, 0.49], [2.343, 3.58, 9.734], [4.746, 4.719, 1.826], [8.281, 6.938, 4.315], [4.787, 5.711, 9.966], [7.695, 2.827, 2.566], [10.006, 2.447, 8.005], [7.216, 1.471, 5.457], [5.668, 4.014, 4.635], [1.822, 3.614, 6.657], [0.274, 1.472, 5.57], [3.316, 5.852, 7.534], [2.518, 1.11, 1.128]]}}, "structure_relaxed_by_dft": {"cubic_cell_side_angstrom": 10.716, "positions_angstrom": {"O": [[9.382, 2.457, 1.569], [9.667, 5.888, 5.18], [5.75, 9.381, 3.593], [6.984, 7.525, 5.564], [5.142, 2.17, 5.739], [8.316, 7.65, 0.206], [1.248, 7.377, 4.007], [2.043, 5.471, 5.869], [1.073, 4.62, 0.104], [9.999, 0.725, 4.198], [6.65, 4.143, 1.601], [5.459, 1.521, 8.606], [1.309, 2.272, 2.037], [5.04, 9.299, 9.345], [8.221, 5.427, 7.596], [9.283, 8.36, 3.363], [10.036, 8.603, 6.21], [4.023, 4.236, 3.697], [2.96, 0.399, 7.275], [0.252, 6.331, 8.004], [3.288, 6.167, 1.986], [9.483, 5.442, 2.147], [4.559, 7.291, 7.108], [3.5, 3.92, 7.849], [4.968, 10.022, 6.13], [10.293, 3.227, 6.206], [5.61, 6.481, 0.856], [4.414, 0.632, 0.84], [10.606, 0.486, 7.374], [2.975, 6.405, 9.451], [8.788, 5.235, 10.259], [2.047, 9.578, 9.691], [5.727, 4.915, 6.401], [8.026, 10.334, 9.359], [3.676, 8.858, 1.789], [4.015, 1.218, 3.37], [1.318, 10.317, 1.789], [7.051, 6.918, 2.819], [7.565, 4.001, 4.269], [9.334, 10.313, 1.244], [3.971, 3.731, 0.352], [6.409, 9.3, 1.149], [8.732, 2.469, 9.336], [6.815, 1.489, 0.745], [1.134, 2.737, 8.286], [1.192, 4.515, 3.289], [6.247, 6.724, 9.182], [2.095, 2.188, 5.246], [0.038, 0.632, 10.1], [10.339, 8.626, 9.172], [2.651, 9.838, 4.717], [7.023, 1.232, 3.52], [2.019, 8.021, 6.829], [0.655, 7.628, 0.929], [2.844, 1.638, 9.969], [5.895, 3.97, 9.325], [4.115, 7.209, 4.255], [7.991, 8.077, 8.129], [8.027, 10.463, 6.127], [7.508, 2.823, 6.843]], "Sn": [[9.333, 6.76, 9.081], [0.306, 9.481, 0.229], [2.628, 5.795, 3.854], [6.485, 6.631, 7.212], [9.184, 9.74, 7.699], [8.651, 4.278, 5.913], [1.574, 0.762, 8.68], [0.109, 3.939, 1.671], [5.146, 2.23, 10.448], [0.472, 6.945, 6.027], [6.812, 8.647, 9.902], [5.165, 7.721, 2.452], [8.702, 1.086, 10.698], [3.666, 8.468, 5.786], [5.645, 0.295, 2.399], [7.656, 5.83, 1.183], [3.619, 0.83, 5.329], [5.412, 3.207, 7.465]], "Zn": [[7.786, 4.071, 9.105], [6.663, 9.378, 5.297], [3.75, 9.508, 0.011], [1.72, 7.814, 8.743], [10.586, 0.897, 2.438], [4.713, 10.582, 8.023], [2.576, 2.849, 3.407], [8.144, 8.886, 1.939], [10.55, 7.037, 2.618], [2.158, 9.056, 3.006], [9.575, 9.709, 4.693], [2.059, 6.282, 0.484], [2.328, 3.594, 9.704], [4.737, 4.708, 1.835], [8.273, 6.906, 4.304], [4.769, 5.678, 9.951], [7.692, 2.833, 2.589], [9.96, 2.428, 7.968], [7.218, 1.451, 5.457], [5.662, 3.99, 4.628], [1.797, 3.612, 6.642], [0.291, 1.464, 5.553], [3.321, 5.84, 7.502], [2.497, 1.087, 1.108]]}}, "run_times": ["r²SCAN response to a field in our DFT code, 4 runs (99 to 102 atoms): 29 to 34 s each on one H100."]}